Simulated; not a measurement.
{"material": "amorphous Si₅₆Al₃₇Zr₇ oxynitride with 6% N", "nominal_atomic_percent": {"Al": 13.4, "N": 3.83, "O": 59.97, "Si": 20.27, "Zr": 2.53}, "how_its_cells_were_made": "The learned potential PET-MAD-S 1.6 cooled 6 melts of about 100 atoms (starting temperature 3700 to 4300 K) at 82 to 95 K/ps, with its pressure corrected to DFT's, to 45% of their starting temperature, and then to 300 K in a few ps. VASP, in r²SCAN+rVV10 without spin, then relaxed each glass's atoms and volume at 0 K. Springs kept the hot anions from pairing. So fast a quench leaves more disorder than a real glass has, and the composition may really crystallise or unmix.", "cell": "Number 2 of 6. One cell's values scatter about the glass's.", "atoms_in_the_cell": {"Al": 14, "N": 4, "O": 61, "Si": 20, "Zr": 3}, "structure": {"method": "A learned potential's quench, last relaxed in r²SCAN+rVV10 by our DFT code.", "cubic_cell_side_angstrom": 10.769, "positions_angstrom": {"Al": [[7.62, 8.98, 4.54], [7.56, 9.65, 10.66], [2.16, 4.45, 5.22], [8.99, 0.82, 4.96], [6.06, 0.29, 5.49], [4.2, 1.4, 0.67], [0.19, 2.05, 9.76], [5.01, 4.35, 3.97], [7.55, 3.18, 4.6], [0.03, 10.02, 3.72], [8.84, 3.63, 10.27], [8.32, 1.92, 7.87], [3.12, 6.19, 9.7], [3.72, 6.9, 3.4]], "N": [[4.58, 0.79, 9.74], [8.56, 5.95, 2.09], [6.23, 9.34, 9.49], [5.32, 8.08, 6.68]], "O": [[10.55, 4.39, 2.97], [0.07, 0.58, 4.84], [6.33, 9.99, 3.9], [10.61, 4.79, 7.61], [0.26, 0.45, 10.28], [2.81, 7.18, 1.96], [6.34, 5.48, 6.8], [0.27, 5.91, 0.95], [0.09, 7.68, 8.62], [4.83, 6.05, 4.74], [9.19, 2.4, 3.98], [7.4, 8.42, 1.17], [7.01, 1.17, 8.62], [0.13, 7.38, 6.0], [4.61, 2.98, 1.29], [7.28, 1.47, 4.99], [9.06, 9.87, 4.03], [4.18, 8.97, 0.28], [2.41, 1.39, 0.74], [8.84, 4.5, 5.13], [2.2, 7.51, 10.32], [10.43, 8.85, 0.34], [2.41, 4.49, 6.94], [9.29, 2.27, 9.26], [2.37, 7.91, 6.89], [4.49, 0.62, 4.41], [10.69, 3.52, 10.76], [8.25, 7.24, 7.51], [8.27, 4.76, 9.13], [2.25, 0.97, 3.29], [6.7, 4.1, 3.18], [8.76, 9.27, 9.24], [0.62, 9.83, 7.23], [1.25, 8.87, 4.18], [7.98, 3.47, 0.98], [6.57, 5.79, 0.83], [1.1, 2.54, 8.31], [2.14, 6.19, 4.49], [4.1, 5.24, 10.7], [9.43, 1.29, 6.69], [0.67, 3.51, 5.18], [0.16, 0.12, 2.07], [3.98, 6.55, 8.31], [4.22, 8.65, 3.52], [8.61, 0.05, 0.69], [4.72, 0.19, 1.89], [2.19, 4.13, 1.26], [2.1, 9.61, 1.5], [7.16, 7.33, 4.88], [5.19, 3.03, 7.99], [5.81, 3.52, 5.34], [3.7, 9.3, 8.5], [8.86, 6.95, 10.36], [7.63, 3.35, 7.04], [4.2, 5.17, 2.63], [7.48, 9.95, 6.08], [3.4, 3.29, 4.37], [1.68, 4.92, 9.51], [2.49, 1.38, 5.92], [10.59, 6.96, 3.42], [5.19, 0.58, 6.97]], "Si": [[1.86, 0.38, 1.82], [10.19, 5.84, 2.35], [3.82, 4.38, 1.22], [6.07, 3.85, 6.93], [3.87, 7.97, 7.58], [7.39, 4.71, 1.79], [3.15, 1.6, 4.49], [2.8, 8.3, 0.83], [0.9, 7.35, 4.55], [1.04, 4.66, 0.3], [5.42, 1.37, 8.37], [0.82, 8.22, 7.25], [9.8, 8.13, 9.77], [5.9, 6.8, 5.77], [10.08, 3.71, 4.35], [4.64, 9.81, 9.73], [4.85, 10.1, 3.23], [7.8, 6.91, 0.86], [1.26, 4.19, 8.0], [10.15, 10.44, 0.6]], "Zr": [[8.7, 5.35, 7.35], [0.74, 0.92, 6.68], [7.12, 8.85, 7.76]]}}, "density": {"method": "The volume that VASP's r²SCAN+rVV10 gave after the learned potential's quench.", "known_error": "It was 4% from the measured density (root mean square) in 45 oxide glasses and dense films.", "g_per_cm3": 2.99}, "thermal_conductivity": {"method": "Calculated by the harmonic theory of Allen and Feldman, in r²SCAN+rVV10 without spin, by our plane-wave PAW DFT code. That relaxed the cell's atoms again at its volume, to 0.003 eV/Å, and found its force constants by perturbation theory, at 500 eV and Γ. They were interpolated to 4×4×4 wavevectors, with the long-ranged forces of the Born charges. A mode's diffusivity sums its couplings to the others by the heat flux, and we gave that sum's delta function a Gaussian's standard deviation of 1.5 meV, which is four spacings of the lower half of the modes. The modes have Bose–Einstein statistics, and the structure is frozen at every temperature. Anharmonicity, the long free paths of sound waves, any electrons' heat and a film's interfaces are left out.", "known_error": "It usually reads low, and it failed its check on films. For about 55 bulk oxide glasses at room temperature, it gave a median 0.8 of the measured value, and 0.65 to 1.1 for eight in ten. About a quarter of those were measured as diffusivities, which we multiplied by our own heat capacities. For 19 oxide and nitride films the median was 0.8 too, but that range was 0.5 to 1.6, and it predicted the changes between one laboratory's films no better than assuming none. In–Zn and In–Ga–Zn oxides read 0.45 to 0.75, and no oxide of Hf or Zr could be checked. Other temperatures are nearly unchecked, and the cold values can be much lower still, as Si₃N₄'s was at 100 K.", "at_300_k_w_per_m_k": 0.981, "along_x_y_and_z_at_300_k_w_per_m_k": [0.939, 1.01, 0.994], "by_temperature_w_per_m_k": {"100 K": 0.424, "150 K": 0.631, "200 K": 0.783, "250 K": 0.896, "300 K": 0.981, "400 K": 1.1, "500 K": 1.17, "600 K": 1.21}}, "dielectric_response": {"method": "Perturbation theory in r²SCAN+rVV10 by our DFT code, on a shifted 2×2×2 mesh, with the ions' part from the harmonic modes at Γ. One soft mode can dominate that part in a cell.", "known_error": "These weren't themselves checked against measurements. In 356 oxide cells both constants were a median 2% above those of a method in VASP, whose static constant erred by about 25% against measured oxides. That one was 1.6 to 1.8 times too high for five of nine films with much La or Zr, and only 0.4 to 0.6 of the four highest measured constants, those of Nb₂O₅, SrTa₂O₆, LaLuO₃ and a bismuth borate.", "electronic_dielectric_constant": 2.76, "static_dielectric_constant": 6.66, "mean_born_charges_e": {"Al": 2.8, "N": -2.11, "O": -1.77, "Si": 3.21, "Zr": 4.4}}, "run_times": ["r²SCAN+rVV10 relaxation, perturbation theory with a field and Allen–Feldman sums in our DFT code (102 atoms): 470 s on 16 vCPUs (AMD EPYC)."]}